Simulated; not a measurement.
{"defect": "a vacancy of O", "passivant": "H", "place": "1.8 Å into the amorphous Al₂O₃ from interface 1, the upper As-terminated (001) face of GaAs under Al₂O₃", "stack": "Al₂O₃ on As-terminated GaAs(001)", "series": ["the passivants of one O vacancy (at O189, a vacancy of O) in a stack of Al₂O₃ on As-terminated GaAs(001), by the passivant"], "model": "The clean cell has 242 atoms and is 11.3 × 11.3 Å in the plane. It repeats 19 Å of GaAs and 12 Å of amorphous Al₂O₃, with no vacuum. The cell is a periodic stack of 19 Å of GaAs(001), at its own r²SCAN lattice in the plane, and 12 Å of amorphous Al₂O₃, of about 3.1 g/cm³. The channel's two faces have 12 As–Al and 4 As–H bonds, and 4 As–As between their own atoms. The film has just enough oxygen to close every shell. The learned potentials NEP89 and PET-MAD melted the film and cooled it over about 110 ps, with restraints that kept the faces' chosen bonds, the layers and a small dipole, and kept it from crystallising. It was chosen from several such quenches for a clean gap and a weak field in the channel, in r²SCAN. r²SCAN made and undid 24 defects in it, to let it settle, and relaxed its atoms and its period. A real interface has many local structures, and this is only one model. Its faces' As was allowed to bond to the film's metal but not to O, which sets a large dipole. Eight As atoms there are threefold. In HSE06 the film's bands, and probably its defects' levels with them, lie 1.0 eV lower against the channel than on a cation-terminated (001) face, and the barrier for electrons is 0.4 eV in place of 1.4. Measured barriers are nearer the latter.", "method": "Plane-wave PAW DFT in our DFT code, with waves that fade out about a cutoff of 510 eV and end at 561, the one k-point (¼, ¼, ¼) and 0.01 eV of Gaussian smearing. The meta-GGA r²SCAN and the screened hybrid HSE06 each relaxed all the atoms, at a fixed lattice. The learned potential PET-MAD, which knows no charge, relaxed 56 starts of the bare defect and 48 with the passivant, and proposed their forms. Rough neutral single points, and then the relaxed states' orbitals, suggested which charges could be stable with the Fermi level between about -1.6 and 1.5 eV on HSE06's scale below. No charge past ±4 was tried, nor past ±2 in a cell that differs from the clean one only by an O atom or an added H. r²SCAN relaxed the likeliest forms, and any that were built by rule, with the charge +2, 0, −1 or −2 when bare and +1, 0 or −1 with the passivant. In each charge that the bare defect or the passivated one held, it also relaxed any new form among the lowest two that another learned potential found from those forms and 32 or more distortions. For the bare and the passivated defect that search had two rounds, whose starts and forms are counted together, repeats included. The second had more and other distortions, and handed up to twice as many forms to r²SCAN. HSE06 relaxed the lowest of them, and further starts. Each charge's lowest state was then solved again with a free spin and a search for lower electronic states. A charge counts only if it stays at the defect, and its periodic images are removed by this study's own solution of Komsa and Pasquarello's model for layered dielectrics. The single points are only of the charges that HSE06 holds. So small a cell can't show a shallow level. A layer's band edges are calculated apart, in the same functional on a k-mesh, and lined up by the potential at its inner atoms. They are the bulk material's, and lack a thin layer's confinement, though a monolayer's are those of the lone sheet. A crystal's have r²SCAN's shift from spin–orbit coupling, which nothing else has, and a glass's lie in the tails of its bands. No energy has vibrations or temperature.", "known_errors": "Against 10 measured activation energies of H₂'s reaction with dangling bonds and of the H's loss, with zero-point terms, HSE06 was 0.35 eV off on average (16% of their size). That missed our marks, but beat predicting no change between like cases. The others' mean misses were: HISS 0.36 eV (17%), r²SCAN 0.39 eV (18%). At the Si and Ge of a channel, its barriers counted from H₂ in the gas were on average 0.33 eV too low (21%), and its energies to free an H atom 0.48 eV too high (18%). Some of the measured barriers count from H₂ dissolved in the oxide, which could move that first error by 0.1 eV (6%) either way. Those are all in Si, SiGe, SiC or SiO₂, and no other material's, passivant's or step's energy was checked. r²SCAN's anharmonic X–H stretches were on average 2.6% from 12 measured ones, some of them on free surfaces. That failed our check, as it did no better between like cases than predicting no change. Against 10 measured levels of dangling bonds at Si and SiC under SiO₂, HSE06 was 0.58 eV off on average (28% of the gap). That failed our check, as it did no better between like cases than predicting no change. On Si its +1/0 levels were on average 0.31 eV too low (28%), and its 0/−1 levels 0.13 eV too high (12%). On SiC those of a C adatom over a second-layer C, which may not be the measured centre, were 2.01 eV too high (62%). Against 46 measured levels of main-group defects in bulk crystals, placed in the middle of such stacks' channels, HSE06 gave a value for 43, and was 0.13 eV off on average (7% of the gap). That missed our marks, but beat predicting no change between like cases. Against 24 measured levels of transition metals placed likewise, HSE06 was 0.18 eV off on average (13% of the gap). That passed our check. Against 9 measured levels in insulators, which are less surely assigned, HSE06 gave a value for 7, and was 0.54 eV off on average (8% of the insulator's calculated gap), mostly too low. That missed our marks, but beat predicting no change between like cases. Against 36 measured valence offsets at insulators, HSE06 was 0.73 eV off on average (36% of their size), mostly too low. That missed our marks, but beat predicting no change between like cases. HSE06's isotropic hyperfine couplings were a median of 22% from 9 measured ones. That missed our marks, but beat predicting no change between like cases. This stack's HSE06 barrier for holes from GaAs into amorphous Al₂O₃, as a mean over its interfaces, is 1.01 eV (36%) over the median of 3 laboratories' measurements, which span 0.7 eV. This stack's HSE06 barrier for electrons from the valence edge of GaAs into amorphous Al₂O₃, as a mean over its interfaces, is 1.87 eV (54%) under the median of 2 laboratories' measurements. A 4×4 k-mesh moved r²SCAN's formation energies of seven defects by up to 0.03 eV (about 1%) in a stack on Si that is 12 Å wide, and a Si vacancy's by 0.18 eV (about 5%) in one of 11 Å. The search for forms had one round unless the method says two, and it can miss a lower one, above all in a glass. After one round, a harder search put some charge over 0.1 eV lower in r²SCAN in 18 of 70 random defects, by 0.55 eV on average (19% of those formation energies) and up to 1.3. After two, a third round did so in 8 of 50 others, by 0.47 eV on average (23% of those formation energies) and up to 1.0. A state with fewer than two unpaired electrons had our DFT code's light search for lower electronic states, and its standard one lowered none of 180 such states. In 139 defects, VASP's r²SCAN levels on the same structures differed by 0.02 eV on average (0.8% of the first layer's HSE06 gap). In 73 cases drawn at random, a wider search from another seed found a passivated form over 0.1 eV lower in r²SCAN for 21, by up to 3.44 eV (74% of its binding energy). In 69 cases, VASP's r²SCAN binding energy on the same structures differed by 0.03 eV on average (0.5%).", "notes": ["The lone interstitial: In HSE06's charge +1 it brings the new bonds As98–Al128 and O172–H243. In HSE06's charge −1 it brings the new bond Al113–H243.", "At a level outside the gap of GaAs, one of the two charges would in time give its carrier to those bands. It stays at the defect here, since this thin cell's gap is wider or its own atoms hold it.", "Bare: No vacancy was annealed. An ionic glass can close up around an ionised one, so charge +2 may reach lower forms, which would raise its levels. In two bulk cells of amorphous IGZO, anneals gained 0.5 to 0.9 eV, though much of that may have been the glass's own ageing.", "Bare: The defect may have further levels in its own layer's wider gap, since a charge whose orbital lies in the bands of GaAs can't be kept on it here.", "Bare: A level within about 1 eV of an edge of amorphous Al₂O₃ may be that of a carrier which the glass traps by itself, beside the defect.", "With the passivant: In HSE06 these atoms have left their sites in the clean stack, by up to 1.8 Å: in charge +1, Al119 and Al128; in charge −1, As100. The energies and levels of such a charge include that rearrangement.", "With the passivant: The defect may have further levels in its own layer's wider gap, since a charge whose orbital lies in the bands of GaAs can't be kept on it here.", "With the passivant: A level within about 1 eV of an edge of amorphous Al₂O₃ may be that of a carrier which the glass traps by itself, beside the defect.", "With the passivant: In charge 0 it lies 2.8 Å into the amorphous Al₂O₃ from interface 1, the upper As-terminated (001) face of GaAs under Al₂O₃.", "The interstitial H that some binding energies count from isn't at the named place in every charge. In HSE06 its charge −1 lies 5.9 Å into the amorphous Al₂O₃."], "conventions": "Edges, levels and orbitals count from each functional's own valence edge of GaAs, where that layer comes nearest to the bare defect, though a lone interstitial inside that layer counts from the edge at its own place. A built-in field makes that edge vary with depth, which moves any energy that changes the charge. A binding energy is what it takes to remove the passivant, and a reaction energy is negative where passivation gives energy off. An energy at an edge or at mid-gap has the Fermi level there in GaAs, and each defect in its lowest held charge. Atoms keep their numbers in the clean stack, added ones follow those, and z runs across the layers. Each near atom is at its periodic image nearest the defect, so a bond may cross the cell's edge. An IAO charge is an atom's charge in our DFT code's intrinsic atomic orbitals.", "band_edges_eV": {"HSE06": {"GaAs": {"valence": 0.0, "conduction": 1.25}, "amorphous Al₂O₃": {"valence": -3.96, "conduction": 1.48}}, "HISS": {"GaAs": {"valence": 0.0, "conduction": 1.62}, "amorphous Al₂O₃": {"valence": -4.55, "conduction": 1.95}}, "TASK": {"GaAs": {"valence": 0.0, "conduction": 1.56}, "amorphous Al₂O₃": {"valence": -3.68, "conduction": 2.44}}, "r²SCAN": {"GaAs": {"valence": 0.0, "conduction": 0.85}, "amorphous Al₂O₃": {"valence": -3.32, "conduction": 1.05}}, "G₀W₀ from HSE06, in the bulk crystal, on HSE06's scale, with no like correction to the defect's levels": {"known_error": "G₀W₀'s edges aren't shown to be better than the hybrids'. It has no vertex terms or vibrations, its gap of Si is 1.41 eV, or 26% over the 1.12 measured at room temperature, and a start from r²SCAN made seven crystals' gaps 6 to 15% narrower.", "GaAs": {"valence": -0.58, "conduction": 0.91}}}, "binding_energy_eV": {"against a free H atom": {"with both in charge 0": {"HSE06": 1.43, "HISS": 1.49, "r²SCAN": 1.69}, "with both in charge −1": {"HSE06": 3.27, "HISS": 3.23, "r²SCAN": 3.46}, "at the valence edge": {"HSE06": 3.04, "HISS": 3.33, "r²SCAN": 2.9}, "at mid-gap": {"HSE06": 2.42, "HISS": 2.52, "r²SCAN": 2.65}, "at the conduction edge": {"HSE06": 3.01, "HISS": 3.17, "r²SCAN": 3.08}}, "against interstitial H, as found at one place 4.4 Å into the amorphous Al₂O₃": {"at the valence edge, where HSE06 gives that the charge +1": {"HSE06": 1.04, "r²SCAN": 0.92}, "at mid-gap, where HSE06 gives that the charge −1": {"HSE06": 0.14, "r²SCAN": 0.24}, "at the conduction edge, where HSE06 gives that the charge −1": {"HSE06": 0.11, "r²SCAN": 0.24}}}, "reaction_energy_at_mid-gap_eV": {"exchanging atoms with H₂ molecules": {"HSE06": -0.15, "HISS": -0.25, "r²SCAN": -0.32}}, "effect on the gap of GaAs": {"bare, it is neutral across the gap; with the passivant, it has a deep level in the gap": ["HSE06", "HISS", "r²SCAN"], "bare, it has a deep level in the gap; with the passivant, it has a deep level in the gap": ["TASK"]}, "lowest_held_charges_as_the_Fermi_level_rises_through_that_gap": {"bare": {"HSE06": ["0"], "HISS": ["0"], "TASK": ["0", "−1", "−2"], "r²SCAN": ["0"]}, "passivated": {"HSE06": ["+1", "−1"], "HISS": ["+1", "−1"], "TASK": ["+1", "−1"], "r²SCAN": ["+1", "−1"]}}, "charge_transition_levels_eV": {"bare": {"0/−1, which are never the lowest together in HSE06": {"HSE06": 1.51, "HISS": 1.68, "TASK": 1.43, "r²SCAN": 1.24}, "0/−2": {"HSE06": 1.47, "HISS": 1.67, "TASK": 1.44}, "−1/−2, which are never the lowest together in HSE06": {"HSE06": 1.42, "HISS": 1.67, "TASK": 1.44}}, "passivated": {"+1/0, which are never the lowest together in HSE06": {"HSE06": 1.61, "HISS": 1.84, "TASK": 1.3, "r²SCAN": 1.21}, "+1/−1": {"HSE06": 0.64, "HISS": 0.89, "TASK": 0.13, "r²SCAN": 0.34}, "0/−1, which are never the lowest together in HSE06": {"HSE06": -0.33, "HISS": -0.07, "TASK": -1.05, "r²SCAN": -0.54}}}, "agreement_of_the_functionals": {"spread_of_the_binding_energy_at_mid-gap": "0.23 eV, or 10% of HSE06's binding energy", "all_give_the_reaction_with_the_elements_one_sign": true}, "bare_at_mid-gap_in_HSE06": [{"charge": "0", "net_spin_moment_mu_B": 0, "atoms": [{"atom": "Al119", "bonds_angstrom": {"O241": 1.815, "O164": 1.834, "O238": 1.867, "Al242": 2.576}, "bond_angles_degrees": [91.9, 93.9, 97.3, 113.5, 117.2, 135.5], "iao_charge": 0.89, "iao_charge_in_the_clean_stack": 1.36}, {"atom": "Al242", "bonds_angstrom": {"O155": 1.818, "O188": 1.872, "As100": 2.458, "Al119": 2.576}, "bond_angles_degrees": [89.3, 95.5, 110.7, 112.0, 112.5, 129.1], "iao_charge": 0.7, "iao_charge_in_the_clean_stack": 1.1}, {"atom": "Al192", "bonds_angstrom": {"O218": 1.765, "O164": 1.795, "O126": 1.869, "As103": 2.45}, "bond_angles_degrees": [96.2, 103.6, 112.2, 114.2, 114.3, 114.4], "iao_charge": 1.13, "iao_charge_in_the_clean_stack": 1.11}, {"atom": "O126", "bonds_angstrom": {"Al234": 1.755, "Al192": 1.869, "Al213": 1.998}, "bond_angles_degrees": [88.4, 129.9, 139.6], "iao_charge": -0.89, "iao_charge_in_the_clean_stack": -0.9}, {"atom": "Al152", "bonds_angstrom": {"O212": 1.738, "O168": 1.761, "O137": 1.774, "O167": 1.804}, "bond_angles_degrees": [88.9, 98.1, 101.8, 110.9, 111.0, 142.3], "iao_charge": 1.35, "iao_charge_in_the_clean_stack": 1.32}], "distances_across_the_defect_angstrom": {"Al119–Al242": 2.58, "Al119–Al192": 3.13, "Al242–Al192": 4.58}, "new_bonds_angstrom": {"Al119–Al242": 2.58, "O126–Al192": 1.87}, "broken_bonds_angstrom": {"O126–Al152": 2.78}, "largest_move_of_a_host_atom_angstrom": {"within 5 Å": 1.07, "beyond": 0.28}, "included_correction_for_periodic_images_eV": 0.0}], "passivated_in_HSE06": [{"charge": "+1", "net_spin_moment_mu_B": 0, "atoms": [{"atom": "H243", "bonds_angstrom": {"Al242": 1.613}, "iao_charge": -0.24}, {"atom": "Al119", "bonds_angstrom": {"O172": 1.667, "O241": 1.752, "O164": 1.797, "O139": 1.838}, "bond_angles_degrees": [86.1, 108.7, 110.7, 113.7, 113.8, 122.5], "iao_charge": 1.35, "iao_charge_in_the_clean_stack": 1.36}, {"atom": "O238", "bonds_angstrom": {"Al206": 1.698, "Al210": 1.713}, "bond_angles_degrees": [124.6], "iao_charge": -0.93, "iao_charge_in_the_clean_stack": -0.87}, {"atom": "O126", "bonds_angstrom": {"Al234": 1.749, "Al192": 1.842, "Al152": 2.018}, "bond_angles_degrees": [112.5, 119.8, 127.3], "iao_charge": -0.89, "iao_charge_in_the_clean_stack": -0.9}, {"atom": "Al213", "bonds_angstrom": {"O168": 1.766, "As102": 2.346, "As103": 2.405}, "bond_angles_degrees": [103.3, 113.5, 141.1], "iao_charge": 0.73, "iao_charge_in_the_clean_stack": 0.83}, {"atom": "Al128", "bonds_angstrom": {"O112": 1.804, "O139": 1.823, "O164": 1.828, "As98": 2.447}, "bond_angles_degrees": [85.6, 99.6, 114.3, 114.6, 118.3, 119.6], "iao_charge": 1.12, "iao_charge_in_the_clean_stack": 1.35}, {"atom": "O172", "bonds_angstrom": {"Al119": 1.667, "Al191": 1.719}, "bond_angles_degrees": [136.1], "iao_charge": -0.95, "iao_charge_in_the_clean_stack": -0.91}, {"atom": "Al135", "bonds_angstrom": {"O183": 1.77, "O212": 1.774, "O176": 1.809, "O121": 1.877}, "bond_angles_degrees": [90.9, 97.9, 99.6, 116.5, 118.8, 133.1], "iao_charge": 1.36, "iao_charge_in_the_clean_stack": 1.35}], "new_bonds_angstrom": {"As98–Al128": 2.45, "Al114–O155": 2.21, "Al119–O139": 1.84, "Al119–O172": 1.67, "O126–Al192": 1.84, "Al134–O155": 1.99, "Al242–H243": 1.61}, "broken_bonds_angstrom": {"Al119–O238": 3.38, "O126–Al213": 2.95, "Al128–O172": 3.5, "Al135–O139": 2.65, "O155–Al206": 3.34, "O172–Al190": 3.1, "Al182–O239": 2.69, "O193–Al195": 2.87}, "largest_move_of_a_host_atom_angstrom": {"within 5 Å": 1.82, "beyond": 0.72}, "included_correction_for_periodic_images_eV": -0.02, "near_atoms_angstrom": {"H243": [-0.23, 0.17, -0.56], "Al242": [-0.94, 1.39, -1.34], "Al226": [-0.55, -0.23, 2.09], "O241": [-1.62, -1.35, 1.2], "O129": [1.21, -0.43, 2.08], "Al165": [2.35, 0.2, 0.73], "O218": [2.33, -1.39, -0.2], "O170": [1.79, 1.92, 1.07], "O228": [-1.72, 1.02, 2.01], "O188": [0.15, 2.8, -1.03], "Al119": [-1.07, -2.91, 0.63], "O164": [-0.03, -3.1, -0.82], "Al144": [1.88, 2.55, -0.69], "O155": [-2.24, 2.31, -0.5], "O186": [2.93, 1.17, -0.98], "Al192": [1.69, -2.77, -1.09], "O238": [-3.62, -1.41, -1.0], "O172": [-0.45, -3.77, 1.92], "O139": [-2.34, -3.84, -0.33], "As103": [1.85, -2.26, -3.55], "Al206": [-4.6, -0.04, -0.75], "Al128": [-1.05, -4.47, -1.46], "Al210": [-3.88, -2.94, -0.27], "O126": [2.42, -4.36, -0.53], "O168": [4.23, -2.92, -1.37], "Al191": [-0.77, -3.86, 3.61], "O112": [-0.11, 5.47, -0.82], "O183": [-2.8, 4.75, -0.76], "Al234": [1.57, 5.48, -0.18], "Al213": [3.83, -3.51, -2.98], "Al152": [4.39, -4.21, -0.11], "As98": [-1.5, -4.56, -3.86], "O212": [-5.05, -4.27, -0.39], "O176": [-5.32, 4.35, -0.61], "Al135": [-4.15, 5.59, 0.01], "O121": [-4.02, -5.47, 1.86], "As102": [5.0, -5.45, -3.59]}}, {"charge": "0", "net_spin_moment_mu_B": 1, "atoms": [{"atom": "H243", "bonds_angstrom": {"Al119": 1.833}, "iao_charge": -0.23}, {"atom": "Al119", "bonds_angstrom": {"O241": 1.793, "O164": 1.825, "H243": 1.833, "O238": 1.897}, "bond_angles_degrees": [83.5, 90.2, 98.8, 101.6, 118.9, 142.3], "iao_charge": 1.0, "iao_charge_in_the_clean_stack": 1.36}, {"atom": "O126", "bonds_angstrom": {"Al234": 1.735, "Al192": 1.833, "Al152": 2.165}, "bond_angles_degrees": [109.8, 114.7, 135.3], "iao_charge": -0.9, "iao_charge_in_the_clean_stack": -0.9}, {"atom": "Al213", "bonds_angstrom": {"O168": 1.755, "As102": 2.356, "As103": 2.408}, "bond_angles_degrees": [107.3, 111.4, 139.9], "iao_charge": 0.73, "iao_charge_in_the_clean_stack": 0.83}, {"atom": "O132", "bonds_angstrom": {"Al141": 1.696, "Al231": 1.758}, "bond_angles_degrees": [132.4], "iao_charge": -0.94, "iao_charge_in_the_clean_stack": -0.92}, {"atom": "Al174", "bonds_angstrom": {"O175": 1.762, "O205": 1.77, "O147": 1.785, "O203": 1.851}, "bond_angles_degrees": [94.5, 102.6, 104.5, 108.3, 121.8, 123.8], "iao_charge": 1.37, "iao_charge_in_the_clean_stack": 1.34}, {"atom": "O172", "bonds_angstrom": {"Al128": 1.694, "Al191": 1.746}, "bond_angles_degrees": [162.8], "iao_charge": -0.95, "iao_charge_in_the_clean_stack": -0.91}, {"atom": "Al190", "bonds_angstrom": {"O199": 1.722, "O201": 1.76, "O156": 1.782, "O131": 1.827}, "bond_angles_degrees": [100.0, 103.1, 103.6, 107.4, 116.4, 123.0], "iao_charge": 1.38, "iao_charge_in_the_clean_stack": 1.35}], "new_bonds_angstrom": {"Al119–H243": 1.83, "O126–Al192": 1.83}, "broken_bonds_angstrom": {"O126–Al213": 2.9, "O132–Al174": 2.65, "O172–Al190": 2.71}, "largest_move_of_a_host_atom_angstrom": {"within 5 Å": 1.22, "beyond": 0.65}, "hirshfeld_spins": {"Al119": 0.27, "Al242": 0.22, "H243": 0.11, "As100": 0.08}, "hyperfine_couplings_MHz": [{"atom": "Al119", "isotope": "Al-27", "isotropic": 391.2, "principal_values": [367.1, 370.2, 436.2]}, {"atom": "Al242", "isotope": "Al-27", "isotropic": 209.8, "principal_values": [184.0, 186.2, 259.4]}, {"atom": "H243", "isotope": "H-1", "isotropic": 217.1, "principal_values": [209.3, 212.4, 229.7]}, {"atom": "As100", "isotope": "As-75", "isotropic": 138.9, "principal_values": [106.0, 112.1, 198.6]}], "localised_orbitals": [{"eV": 1.03, "spin": "down", "filling": 0.0, "share_on_the_near_atoms": 0.73, "largest_shares": {"Al242": 0.2, "Al119": 0.19, "H243": 0.17, "As100": 0.08}}], "included_correction_for_periodic_images_eV": -0.02}, {"charge": "−1", "net_spin_moment_mu_B": 0, "atoms": [{"atom": "H243", "bonds_angstrom": {"Al119": 1.664}, "iao_charge": -0.24}, {"atom": "As97", "bonds_angstrom": {"Ga90": 2.443, "Ga89": 2.476, "Al242": 2.529, "Al127": 2.745}, "bond_angles_degrees": [69.9, 102.0, 106.1, 115.5, 117.8, 137.8], "iao_charge": -0.29, "iao_charge_in_the_clean_stack": -0.1}, {"atom": "As100", "bonds_angstrom": {"Al242": 2.407, "Ga92": 2.443, "Ga93": 2.571}, "bond_angles_degrees": [86.9, 97.3, 111.6], "iao_charge": -0.33, "iao_charge_in_the_clean_stack": -0.12}, {"atom": "O126", "bonds_angstrom": {"Al234": 1.738, "Al192": 1.841, "Al152": 2.121}, "bond_angles_degrees": [111.2, 115.0, 133.7], "iao_charge": -0.9, "iao_charge_in_the_clean_stack": -0.9}, {"atom": "Al213", "bonds_angstrom": {"O168": 1.759, "As102": 2.351, "As103": 2.37}, "bond_angles_degrees": [105.0, 112.7, 140.3], "iao_charge": 0.71, "iao_charge_in_the_clean_stack": 0.83}, {"atom": "O132", "bonds_angstrom": {"Al141": 1.697, "Al231": 1.76}, "bond_angles_degrees": [132.0], "iao_charge": -0.94, "iao_charge_in_the_clean_stack": -0.92}, {"atom": "Al174", "bonds_angstrom": {"O175": 1.764, "O205": 1.773, "O147": 1.797, "O203": 1.851}, "bond_angles_degrees": [94.5, 102.4, 104.5, 108.5, 122.4, 123.1], "iao_charge": 1.36, "iao_charge_in_the_clean_stack": 1.34}, {"atom": "O172", "bonds_angstrom": {"Al128": 1.694, "Al191": 1.732}, "bond_angles_degrees": [162.8], "iao_charge": -0.95, "iao_charge_in_the_clean_stack": -0.91}], "new_bonds_angstrom": {"As97–Al242": 2.53, "Al119–H243": 1.66, "O126–Al192": 1.84}, "broken_bonds_angstrom": {"As97–As100": 4.28, "O126–Al213": 2.91, "O132–Al174": 2.64, "O172–Al190": 2.78}, "largest_move_of_a_host_atom_angstrom": {"within 5 Å": 1.61, "beyond": 0.7}, "included_correction_for_periodic_images_eV": 0.07}], "hydrogen's_vibrations_in_r²SCAN": {"charge": "+1", "stretches_with_only_that_bond's_atoms_moving_per_cm": [{"bond": "Al242–H243", "length_angstrom": 1.615, "with_H": {"harmonic": 1771, "anharmonic_fundamental": 1715}, "with_D": {"harmonic": 1275, "anharmonic_fundamental": 1246}}], "harmonic_modes_of_its_H_with_all_other_atoms_held_per_cm": [625, 656, 1748], "their_zero_point_energy_eV": {"H": 0.188, "D": 0.133}}, "higher_forms_with_the_passivant": {"charge +1": {"HSE06": [{"eV_higher": 0.18, "net_spin_moment_mu_B": 0, "new_bonds_angstrom": {"As98–Al128": 2.43, "Al119–O139": 1.86, "Al119–O172": 1.67, "O126–Al192": 1.84, "Al242–H243": 1.61}, "broken_bonds_angstrom": {"Al119–O238": 3.29, "O126–Al213": 2.9, "Al128–O172": 3.53, "Al135–O139": 2.65, "O172–Al190": 2.99}}], "r²SCAN": [{"eV_higher": 0.13, "net_spin_moment_mu_B": 0, "new_bonds_angstrom": {"As98–Al128": 2.43, "Al119–O139": 1.87, "Al119–O172": 1.67, "O126–Al192": 1.84, "Al242–H243": 1.61}, "broken_bonds_angstrom": {"Al119–O238": 3.28, "O126–Al213": 2.93, "Al128–O172": 3.53, "Al135–O139": 2.62, "O172–Al190": 2.99}}, {"eV_higher": 0.5, "net_spin_moment_mu_B": 0, "new_bonds_angstrom": {"Al119–H243": 1.66, "O126–Al192": 1.84, "Al242–H243": 1.76}, "broken_bonds_angstrom": {"O126–Al213": 2.96, "O172–Al190": 2.75}}, {"eV_higher": 0.84, "net_spin_moment_mu_B": 0, "new_bonds_angstrom": {"Al119–O139": 1.98, "Al119–H243": 1.8, "O126–Al192": 1.86, "Al242–H243": 1.73}, "broken_bonds_angstrom": {"O126–Al213": 2.93, "Al135–O139": 2.87}}, {"eV_higher": 1.48, "net_spin_moment_mu_B": 0, "new_bonds_angstrom": {"Al119–Al242": 2.55, "O126–Al192": 1.86, "O172–H243": 1.0}, "broken_bonds_angstrom": {"O126–Al152": 2.73, "O172–Al190": 3.21}}, {"eV_higher": 2.09, "net_spin_moment_mu_B": 0, "new_bonds_angstrom": {"Al119–Al242": 2.6, "O126–Al192": 1.87, "O228–H243": 0.99}, "broken_bonds_angstrom": {"O126–Al152": 2.73}}, {"eV_higher": 2.13, "net_spin_moment_mu_B": 0, "new_bonds_angstrom": {"Al119–Al242": 2.56, "O126–Al192": 1.81, "O164–H243": 0.99, "O168–Al192": 1.91}, "broken_bonds_angstrom": {"O126–Al213": 3.21, "O164–Al192": 2.71, "O172–Al190": 2.91}}, {"eV_higher": 2.27, "net_spin_moment_mu_B": 0, "new_bonds_angstrom": {"Al119–Al242": 2.54, "O126–Al192": 1.87, "O188–H243": 1.01}, "broken_bonds_angstrom": {"O126–Al152": 2.78, "Al144–O188": 2.46}}, {"eV_higher": 2.6, "net_spin_moment_mu_B": 0, "new_bonds_angstrom": {"Al119–Al242": 2.55, "O126–Al192": 1.82, "O164–H243": 0.99, "O168–Al192": 2.01}, "broken_bonds_angstrom": {"O126–Al213": 3.17, "O172–Al190": 2.88}}]}, "charge 0": {"HSE06": [{"eV_higher": 0.08, "net_spin_moment_mu_B": 1, "new_bonds_angstrom": {"Al192–H243": 1.73}, "broken_bonds_angstrom": {"O172–Al190": 2.78}}], "r²SCAN": [{"eV_higher": 0.13, "net_spin_moment_mu_B": 1, "new_bonds_angstrom": {"Al192–H243": 1.73}, "broken_bonds_angstrom": {"O172–Al190": 2.8}}]}, "charge −1": {"r²SCAN": [{"eV_higher": 0.3, "net_spin_moment_mu_B": 0, "new_bonds_angstrom": {"Al119–Al242": 2.51, "Al192–H243": 1.64}, "broken_bonds_angstrom": {"O132–Al174": 2.55, "O172–Al190": 2.81}}, {"eV_higher": 0.35, "net_spin_moment_mu_B": 0, "new_bonds_angstrom": {"Al119–Al242": 2.54, "O126–Al192": 1.84, "Al165–H243": 1.91, "Al226–H243": 1.78}, "broken_bonds_angstrom": {"O126–Al213": 2.92, "O132–Al174": 2.66, "O172–Al190": 2.79}}, {"eV_higher": 0.62, "net_spin_moment_mu_B": 0, "new_bonds_angstrom": {"Al119–Al242": 2.55, "O126–Al192": 1.85, "Al144–H243": 1.84, "Al165–H243": 1.82}, "broken_bonds_angstrom": {"O126–Al213": 2.93, "O132–Al174": 2.58, "O172–Al190": 2.75}}]}}, "run_times": ["r²SCAN relaxation in our DFT code, 69 runs (241 to 243 atoms): 137 to 2,585 s each on 16 vCPUs (AMD EPYC, Intel Xeon, Intel Xeon 6975P-C, Intel Xeon Platinum 8488C).", "search of the defect's forms with the learned potential PET-MAD, 6 runs (241 to 243 atoms): 326 to 553 s each on 16 vCPUs (AMD EPYC).", "r²SCAN single point with a search for lower states in our DFT code, 8 runs (241 to 243 atoms): 100 to 356 s each on 32 vCPUs (AMD EPYC, AMD EPYC 9755, Intel Xeon).", "r²SCAN rough single points on the proposed forms in our DFT code, 14 runs (241 to 243 atoms): 69 to 251 s each on 16 vCPUs (AMD EPYC, AMD EPYC 9755, Intel Xeon, Intel Xeon 6975P-C).", "relaxations with a learned potential, and not DFT, 14 runs (241 to 243 atoms): 6 to 16 s each on one shared H100.", "HSE06 relaxation in our DFT code (242 atoms): 32 s on one H200.", "HSE06 single point with a search for lower states in our DFT code (242 atoms): 48 s on one H200.", "HSE06 relaxation in our DFT code, 10 runs (241 to 243 atoms): 227 to 3,402 s each on 32 vCPUs (AMD EPYC, AMD EPYC 9755, Intel Xeon).", "HSE06 single point with a search for lower states in our DFT code, 7 runs (241 to 243 atoms): 889 to 2,034 s each on 32 vCPUs (AMD EPYC, Intel Xeon).", "HISS single point with a search for lower states in our DFT code, 5 runs (241 to 242 atoms): 780 to 1,580 s each on 32 vCPUs (AMD EPYC, Intel Xeon).", "HISS single point with a search for lower states in our DFT code (242 atoms): 74 s on one H200.", "TASK single point with a search for lower states in our DFT code, 6 runs (241 to 242 atoms): 99 to 400 s each on 32 vCPUs (AMD EPYC, Intel Xeon).", "r²SCAN single point with a search for lower states in our DFT code, 2 runs (242 atoms): 14 to 15 s each on one H100.", "r²SCAN relaxation in our DFT code, 8 runs (242 atoms): 13 to 27 s each on one H100.", "HSE06 relaxation in our DFT code, 2 runs (242 atoms): 21 s each on one H100.", "HSE06 single point with a search for lower states in our DFT code (242 atoms): 46 s on one H100.", "HISS single point with a search for lower states in our DFT code (242 atoms): 62 s on one H100.", "TASK single point with a search for lower states in our DFT code (242 atoms): 14 s on one H100.", "r²SCAN displacements of hydrogen in our DFT code (242 atoms): 1,061 s on 16 vCPUs (AMD EPYC 9755)."]}